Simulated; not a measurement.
{"formula": "Pd6CuAl", "space_group": "P4/mmm", "property": "electric field gradients and quadrupole couplings", "method": {"name": "r²SCAN", "program": "our DFT code", "known_error": "In our tests on 74 crystals, 83 quadrupole couplings of various elements lay typically 10% from the measured ones, and within 25% four times in five, though small ones can be far off."}, "notes": ["The gradients are for atoms at rest. Vzz is the tensor's principal value of largest size. A coupling is the size of eQVzz/h, for the isotope's tabulated quadrupole moment Q (Stone, IAEA, INDC(NDS)-0833, 2021). A site's number counts its element's sites in the structure's order."], "caution": "Some of these results are doubtful; see the notes after them.", "values": {"sites": {"Pd1": {"Vzz_1e21_V_per_m2": -1.57, "asymmetry": 0.99, "isotope": "105Pd", "quadrupole_coupling_size_MHz": 25.0, "highest_NQR_line_MHz": 6.63}, "Pd2": {"Vzz_1e21_V_per_m2": -1.5, "asymmetry": 0.03, "isotope": "105Pd", "quadrupole_coupling_size_MHz": 24.0, "highest_NQR_line_MHz": 7.2}, "Cu": {"Vzz_1e21_V_per_m2": 0.07, "asymmetry": 0.0, "Vzz_axis": "along c", "isotope": "63Cu", "quadrupole_coupling_size_MHz": 0.374, "highest_NQR_line_MHz": 0.187}, "Al": {"Vzz_1e21_V_per_m2": -0.04}}}, "structure": {"cell": {"a": 5.458, "c": 3.848}, "sites": [["Pd", "2e", 0, 0.5, 0.5], ["Pd", "4j", 0.251, 0.251, 0], ["Cu", "1b", 0, 0, 0.5], ["Al", "1d", 0.5, 0.5, 0.5]], "relaxed_in": "r²SCAN", "starting_structure": "a calculated one from the Alexandria database"}, "ground_state": {"method": "r²SCAN", "program": "our DFT code", "energy_above_hull_meV_per_atom": 52, "magnetic_order": "none"}, "notes_on_the_results": {"notes": ["At Cu, a coarser mesh of k-points changes the gradient by 27%.", "By Löwdin's projections, Cu's d orbitals hold 9.75 electrons, and dxy + dx²−y² − (dxz + dyz)/2 − dz² is −0.01, with z along the axis of Vzz. These counts move charge from anions to cations, so they compare only between sites with like neighbours, and to about 0.03 electron. A positive imbalance makes Vzz more positive, but uneven p orbitals, which aren't counted, often outweigh it.", "The gradient at Pd1 and Pd2 is what is left of large parts that cancel. In our repeats of gradients over 0.3 × 10²¹ V/m² that passed our other checks, our DFT code's and VASP's sizes differed by over a quarter at 3 of 36 sites of Pd and 12 of 55 of Pt.", "At Pd1, Pd2 and Al, a coarser mesh of k-points may change the gradient by up to a quarter, or by 0.04 × 10²¹ V/m² where it is small.", "At Al the asymmetry comes out as 0.00, and 27Al's coupling and highest NQR line as 0.138 and 0.041 MHz. Only Vzz is given as a value, and it shows only that the gradient is near zero, since in a metal so small a one may be mostly the k-mesh's noise.", "Where the asymmetry is near 1, Vzz's sign and axis say little."]}, "run_times": {"this_property": ["Our DFT code, r²SCAN single point with electric field gradients (8 atoms, 3,388 k-points): 18 s on 16 vCPUs (AMD EPYC).", "Our DFT code, r²SCAN single point with electric field gradients (8 atoms, 1,620 k-points): 21 s on 4 vCPUs (AMD EPYC).", "Our DFT code, r²SCAN single point (8 atoms, 784 k-points): 21 s on 4 vCPUs (AMD EPYC).", "Together these used 7.6 vCPU-minutes."]}}